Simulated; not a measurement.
{"formula": "NaBe2AsH2", "space_group": "P2_1/m", "property": "elastic stiffness", "method": {"name": "r²SCAN, from the stresses under strains of about 1% with the atoms relaxed, at 0 K", "program": "dft", "known_error": "In our tests of r²SCAN on semiconductors and insulators without moments, the bulk modulus was typically 6% from the measured one (167 crystals), and the shear modulus 4%, mostly too high (57)."}, "notes": ["The constants are the independent ones, in Voigt's notation, with x along a and y in the plane of a and b.", "The remaining notes are on the crystal's structure and ground state.", "The gap in r²SCAN is typically 20 to 30% too narrow, by our tests."], "caution": "Some of these results are doubtful; see the notes after them.", "values": {"bulk_modulus_GPa": null, "shear_modulus_GPa": null, "young_modulus_GPa": null, "poisson_ratio": null, "elastically_stable": null, "elastic_constants_GPa": {"C11": 27.0, "C12": 8.3, "C13": 18.7, "C22": 129, "C23": 8.4, "C33": 46.5, "C44": 5.6, "C55": 17.5, "C66": 3.6, "C15": 5.6, "C25": 1.5, "C35": -7.9, "C46": 4.3}, "density_g_per_cm3": 2.38}, "structure": {"cell": {"a": 6.359, "b": 4.358, "c": 6.514, "beta": 114.48}, "sites": [["Na", "2e", 0.1986, 0.25, 0.4129], ["Be", "4f", 0.3449, 0.5007, 0.0588], ["As", "2e", 0.6835, 0.25, 0.2555], ["H", "2e", 0.173, 0.25, 0.0225], ["H", "2e", 0.6959, 0.25, 0.8048]], "relaxed_in": "r²SCAN", "starting_structure": "a calculated one from the Alexandria database"}, "ground_state": {"method": "r²SCAN", "program": "dft", "energy_above_hull_meV_per_atom": 0, "magnetic_order": "none"}, "notes_on_the_results": {"notes": ["Hill's mean would give a bulk modulus of 26.5 GPa and a shear modulus of 8.7 GPa. Those may be far off, and don't count as results, since a strain in the proportions ε₄ = −0.8, ε₆ = 1 costs too little to tell whether the crystal is mechanically stable."]}, "run_times": {"this_property": ["r²SCAN relaxation in a fixed cell for the elastic constants, 9 runs (12 atoms, 120 k-points): from 8 s (6 steps) to 21 s (4 steps) on 16 vCPUs (Intel Xeon), summing to 1.9 min."]}}